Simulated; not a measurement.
{"series": "Ru adatoms on faces of Mo", "what_changes": "the face", "about": "These values are gathered from the members' own records, and the series may have further members that aren't given here. A pair of members is compared in the methods that have both. The methods disagree on it if two put it in opposite orders, each by more than any stated margin, and it's otherwise too close to tell if one is within that margin. Signs are counted likewise. A percentage is null where the mean size is within the margin. Agreement between methods doesn't show that they're right.", "quantities": [{"quantity": "barrier for hopping, in the easiest direction, in eV", "methods_and_checks": ["Plane-wave PAW in the DFT code. Sites and paths were searched on a learned potential that was corrected to each member's first method, and were converged in every semilocal one, while any hybrid's values are single points. A barrier for hopping is the highest saddle on the lowest route that was found from the adatom's lowest site to a copy of it, less that site's energy. On flat faces, mostly of metals, r²SCAN+rVV10's barriers have a median error of 26% against 87 measurements, which misses our mark of 20%."], "members": [{"member": "Mo(100)", "note": "Its own record lists a doubt.", "PBEsol": 1.087, "r²SCAN+rVV10": 1.12, "RPBE": 1.071}, {"member": "Mo(110)", "r²SCAN+rVV10": 0.725, "PBEsol": 0.747, "RPBE": 0.684}, {"member": "Mo(211)", "note": "Its own record lists a doubt.", "r²SCAN+rVV10": 0.606, "PBEsol": 0.62, "RPBE": 0.568}], "agreement": {"margin": 0.02, "all methods": {"on_each_member's_sign": {"agree": 3, "disagree": 0}, "on_each_pair's_order": {"agree": 3, "disagree": 0}}, "r²SCAN+rVV10 against PBEsol": {"on_each_member's_sign": {"agree": 3, "disagree": 0}, "on_each_pair's_order": {"agree": 3, "disagree": 0}, "mean_difference": -0.001, "mean_absolute_difference_as_percent_of_the_mean_size": 2.8, "mean_absolute_difference_in_changes_between_members_as_percent_of_their_mean_size": 11.8}, "RPBE against PBEsol": {"on_each_member's_sign": {"agree": 3, "disagree": 0}, "on_each_pair's_order": {"agree": 3, "disagree": 0}, "mean_difference": -0.0437, "mean_absolute_difference_as_percent_of_the_mean_size": 5.3, "mean_absolute_difference_in_changes_between_members_as_percent_of_their_mean_size": 10.1}}}, {"quantity": "barrier for exchange with a surface atom, in eV", "methods_and_checks": ["Plane-wave PAW in the DFT code. Sites and paths were searched on a learned potential that was corrected to each member's first method, and were converged in every semilocal one, while any hybrid's values are single points. In an exchange the adatom takes a surface atom's place, and that atom becomes the adatom. On flat faces, mostly of metals, r²SCAN+rVV10's barriers have a median error of 26% against 87 measurements, which misses our mark of 20%."], "members": [{"member": "Mo(100)", "note": "Its own record lists a doubt.", "PBEsol": 1.088, "r²SCAN+rVV10": 1.151, "RPBE": 1.148}, {"member": "Mo(211)", "note": "Its own record lists a doubt.", "r²SCAN+rVV10": 1.411, "PBEsol": 1.36, "RPBE": 1.301}], "agreement": {"margin": 0.02, "all methods": {"on_each_member's_sign": {"agree": 2, "disagree": 0}, "on_each_pair's_order": {"agree": 1, "disagree": 0}}, "r²SCAN+rVV10 against PBEsol": {"on_each_member's_sign": {"agree": 2, "disagree": 0}, "on_each_pair's_order": {"agree": 1, "disagree": 0}, "mean_difference": 0.057, "mean_absolute_difference_as_percent_of_the_mean_size": 4.7, "mean_absolute_difference_in_changes_between_members_as_percent_of_their_mean_size": 4.4}, "RPBE against PBEsol": {"on_each_member's_sign": {"agree": 2, "disagree": 0}, "on_each_pair's_order": {"agree": 1, "disagree": 0}, "mean_difference": 0.0005, "mean_absolute_difference_as_percent_of_the_mean_size": 4.9, "mean_absolute_difference_in_changes_between_members_as_percent_of_their_mean_size": 43.7}}}, {"quantity": "adsorption energy, in eV", "methods_and_checks": ["Plane-wave PAW in the DFT code. Sites and paths were searched on a learned potential that was corrected to each member's first method, and were converged in every semilocal one, while any hybrid's values are single points. An adsorption energy is from the clean slab and the free atom, and is negative where the atom binds. Against 26 measured adsorption energies of metal atoms, nearly all on metals, r²SCAN+rVV10's median error is 26% (0.53 eV; always guessing the measured median gives 15%), and it binds too strongly in 21. That misses our mark of 10%."], "members": [{"member": "Mo(100)", "note": "Its own record lists a doubt.", "PBEsol": -7.585, "r²SCAN+rVV10": -6.384, "RPBE": -5.983}, {"member": "Mo(110)", "r²SCAN+rVV10": -6.214, "PBEsol": -7.21, "RPBE": -5.771}, {"member": "Mo(211)", "note": "Its own record lists a doubt.", "r²SCAN+rVV10": -6.278, "PBEsol": -7.361, "RPBE": -5.79}], "agreement": {"margin": 0.02, "all methods": {"on_each_member's_sign": {"agree": 3, "disagree": 0}, "on_each_pair's_order": {"agree": 2, "disagree": 0, "too_close_to_tell": 1}}, "r²SCAN+rVV10 against PBEsol": {"on_each_member's_sign": {"agree": 3, "disagree": 0}, "on_each_pair's_order": {"agree": 3, "disagree": 0}, "mean_difference": 1.09, "mean_absolute_difference_as_percent_of_the_mean_size": 14.8, "mean_absolute_difference_in_changes_between_members_as_percent_of_their_mean_size": 54.7}, "RPBE against PBEsol": {"on_each_member's_sign": {"agree": 3, "disagree": 0}, "on_each_pair's_order": {"agree": 2, "disagree": 0, "too_close_to_tell": 1}, "mean_difference": 1.54, "mean_absolute_difference_as_percent_of_the_mean_size": 20.8, "mean_absolute_difference_in_changes_between_members_as_percent_of_their_mean_size": 43.5}}}]}